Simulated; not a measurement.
{"formula": "Y8NiAg2", "space_group": "C2/m", "property": "orbital make-up of the electronic states", "method": {"name": "r²SCAN, with Löwdin's projections of the states", "program": "our DFT code", "known_error": "In our tests on 61 crystals, our DFT code and VASP agreed within 0.05 eV on a centre and 1 point on a share nine times in ten, but another choice of orbitals often changes a share by 10 to 60% of itself, and typically moves a centre by 0.1 eV, or by 0.3 for an early metal's d and 0.7 for a metal's p."}, "notes": ["Our DFT code projects the states on free atoms' orbitals, made orthogonal by Löwdin's method, and our own script averages over energy, so counts and shares are approximate.", "A shell's centre is the mean energy of the middle 80% of its filled states, over all its element's atoms, and its marks are the means around their 10% and 90% points. Its count includes its share of the bonds, so a formally empty shell has one too.", "Energies are from the Fermi level, and states are counted down to −12 eV, or −17 for Y 4d. A shell may have gaps between its marks, so its centre is a mean and needn't be a level. Weight in a distant band can pull a mark far out, and the centre too.", "Densities of states are of both spins, and are converged to about 5%, except beside narrow peaks and in dips. Those at the Fermi level are averaged over about 0.1 eV, so beside a steep edge they take in its tail.", "The rest of the states lies in shells that aren't named, such as most elements' outer s, or in no orbital, as between the atoms. Most metals' empty p shells aren't projected on, so their neighbours' counts and shares take in part of that weight.", "The d shell of Y is wide enough to take in part of the neighbours' states, so its weight in the filled states and at the Fermi level can be too high.", "The remaining notes are on the crystal's structure and ground state.", "r²SCAN can give a metal moments that are too large, or that the real one lacks, and can choose the wrong order."], "values": {"filled_shells": {"Y 4d": {"electrons_per_atom": 2.1, "centre_eV": -1.22, "lower_mark_eV": -3.4, "upper_mark_eV": -0.2}, "Ni 3d": {"electrons_per_atom": 8.8, "centre_eV": -2.04, "lower_mark_eV": -2.6, "upper_mark_eV": -1.4}, "Ag 4d": {"electrons_per_atom": 9.7, "centre_eV": -5.22, "lower_mark_eV": -5.3, "upper_mark_eV": -5.1}}, "states_at_the_fermi_level_per_eV_per_atom": 0.8, "mean_states_per_eV_per_atom_in_ranges_from_the_fermi_level": {"−1.5 to 0 eV": 0.88, "−0.3 to 0 eV": 0.95, "0 to 0.3 eV": 0.62, "0 to 1.5 eV": 1.15}, "shares_at_the_fermi_level_percent": {"Y 4d": 75, "Ni 3d": 5, "Ag 4d": 1, "the rest": 19}, "states_at_the_fermi_level_per_eV_per_atom_of_its_element": {"Y 4d": 0.82, "Ni 3d": 0.41, "Ag 4d": 0.054}}, "structure": {"cell": {"a": 17.567, "b": 5.224, "c": 6.8, "beta": 107.06}, "sites": [["Y", "4i", 0.0887, 0, 0.4349], ["Y", "4i", 0.1602, 0, 0.9705], ["Y", "4i", 0.2993, 0, 0.6857], ["Y", "4i", 0.4711, 0, 0.2098], ["Ni", "2a", 0, 0, 0], ["Ag", "4i", 0.3152, 0, 0.2771]], "relaxed_in": "r²SCAN", "starting_structure": "a calculated one from the Alexandria database"}, "ground_state": {"method": "r²SCAN", "program": "our DFT code", "energy_above_hull_meV_per_atom": 54, "magnetic_order": "antiferromagnetic"}, "notes_on_the_results": {"notes": ["Within 1.5 eV of the Fermi level the density of states, per eV and atom and averaged over about 0.1 eV, is highest (1.59) at +1.45 eV. Within 1.5 eV of the Fermi level it is lowest (0.55) at +0.20 eV."]}, "run_times": {"this_property": ["Our DFT code, r²SCAN single point with density of states, 2 runs (22 atoms, 126 k-points, 520-point k-mesh for the density of states, spin-polarised): 10 to 12 min each on 16 vCPUs (AMD EPYC)."]}}